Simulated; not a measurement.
{"material": "NaNbO₃/AgNbO₃ on AgNbO₃(001)", "family": "junctions of perovskite oxides", "design": {"substrate": "AgNbO3", "face": "001", "first": "NaNbO3", "second": "AgNbO3"}, "junction": "NaNbO₃/AgNbO₃ on AgNbO₃(001)", "structure": "perovskite", "substrate": "AgNbO₃", "face": "(001)", "method": {"program": "dft", "version": "0.2.0 for most permittivities and relaxations of superlattices", "settings": "PAW at 520 eV. Each layer is relaxed in r²SCAN as a strained bulk crystal. Its band edges are those of a dielectric-dependent hybrid, which is PBE0 with its share of exact exchange set once to the inverse of the layer's electronic permittivity in r²SCAN. r²SCAN adds the shifts from a finer k-mesh and from spin–orbit coupling. The potentials at the atoms of an r²SCAN superlattice line up the two layers, whose middles are held while the interfaces relax, and the barriers are the mean of its two interfaces'."}, "check_against_measurements": {"summary": "The barrier for holes was compared with five measured junctions (Schafranek et al., 2011; Treske et al., 2015; Baniecki et al., 2017; Kim et al., 2019; Hoffmann et al., 2026), which are too few for a verdict. Two of the five are photoemission values that their authors think 0.3 and 0.4 eV too small, and two more junctions were left out since laboratories disagree. Its mean error was 0.58 eV in a value, more than the measured values' mean size of 0.34 eV, and 0.43 eV in a change between two junctions, which beats predicting no change (0.73 eV) only through one of the five. Two barriers calculated as 1.1 eV were measured as 0.16 and 0.30 eV, and one calculated as −0.54 eV as 0.15 eV. HSE06, which hadn't been chosen beforehand, did better on the same five, with 0.37 eV in a value and 0.16 eV in a change. The barrier for electrons did worse than predicting no change, with a mean error of 1.2 eV on six junctions, whose values were derived from valence offsets and gaps, or from tunnelling fits that their authors call underestimates (Kim et al., 2017 and 2019; Cho et al., 2021). Alloys and the gaps are unchecked.", "properties": {"barrier for holes": {"bar": "missed, with too few cases, an error in a change of 0.43 eV, against a bar of 0.35 and 0.73 for predicting no change, and an error in a value of 0.58 eV, against a bar of 0.17", "least_change_taken_as_resolved": "0.75 eV"}}, "failed": {"barrier for electrons": "an error in a change of 0.83 eV, against a bar of 0.13 and 0.27 for predicting no change"}}, "warnings": "An alloy is one small ordered cell, the interfaces are undoped, and the atoms don't vibrate. Whether a layer could be grown, or would relax its strain, separate or take another structure, is untested. Each bulk layer keeps a centre of inversion, so a ferroelectric is calculated unpolarised. The superlattice's free planes can polarise. In five junctions with a titanate, barring their moves in the plane changed the r²SCAN line-up by up to 0.05 eV. Relaxed in the DFT code's r²SCAN, eleven alloys' lattice constants lay from 0.1% below to 0.8% above the interpolated ones, so an alloy's strains can be out by that much. Two B cations in equal amounts are in rock-salt order, whose gap may be far from a random alloy's. The layers share an AO plane at one interface and a BO₂ plane at the other, and the barriers are the mean of the two. Those planes leave no charge even where the cations' valences differ, so any electron gas is left out.", "definitions": "The barrier for electrons is the second layer's conduction edge less the first's, and that for holes is the first's valence edge less the second's. Of the four methods, the last is the result, and the only one that the check against measurements speaks of. The substrate only sets the lattice in the plane. Strain is positive under tension, against a lattice that in an alloy is interpolated linearly between calculated ones.", "barriers_from_the_first_layer_into_the_second_eV": {"r²SCAN": {"electrons": -0.218, "holes": -0.6}, "HSE06": {"electrons": -0.237, "holes": -0.474}, "dielectric-dependent hybrid": {"electrons": -0.325, "holes": -0.751}, "that hybrid with spin–orbit coupling": {"electrons": -0.312, "holes": -0.817}}, "calculated_alignment": "straddling (type I)", "layers": [{"material": "NaNbO₃", "is_an_ordered_model_of_an_alloy": false, "strains_along_the_cell_vectors_in_the_plane_percent": [1.15, 1.15], "principal_strains_in_the_plane_percent": [1.15, 1.15], "strain_along_the_growth_percent": -0.27, "mean_bonds_A": {"Nb–O": 1.99}, "mean_B_O_B_angles_degrees": {"in the plane": 159.6, "across the plane": 156.6}, "electronic_permittivity_r2scan": 5.58, "share_of_exact_exchange": 0.179, "orbitals_of_the_edges_r2scan": {"valence": {"O 2p": 0.996}, "conduction": {"O 2p": 0.013, "Nb 4d": 0.987}}, "gap_eV": {"r²SCAN": 2.358, "HSE06": 3.262, "dielectric-dependent hybrid": 3.405, "that hybrid with spin–orbit coupling": 3.392}, "structure_before_relaxing_A": {"symbols": ["O", "O", "O", "O", "O", "O", "O", "O", "O", "O", "O", "O", "Nb", "Nb", "Nb", "Nb", "Na", "Na", "Na", "Na"], "cell": [[5.555, 0.0, 0.0], [0.0, 5.555, 0.0], [0.0, 0.0, 7.714028]], "positions": [[1.249875, 1.527625, -0.192847], [4.027375, 1.249875, 0.192847], [1.527625, 4.305125, -0.192847], [4.305125, 4.027375, 0.192847], [0.277755, 0.0, 1.928507], [2.499745, 2.7775, 1.928507], [1.249875, 1.527625, 4.049861], [4.027375, 1.249875, 3.664167], [1.527625, 4.305125, 4.049861], [4.305125, 4.027375, 3.664167], [-0.277755, 0.0, 5.785521], [3.055255, 2.7775, 5.785521], [0.0, 0.0, 0.0], [2.7775, 2.7775, 0.0], [0.0, 0.0, 3.857014], [2.7775, 2.7775, 3.857014], [2.7775, 0.0, 1.928507], [0.0, 2.7775, 1.928507], [2.7775, 0.0, 5.785521], [0.0, 2.7775, 5.785521]]}, "structure_after_relaxing_A": {"symbols": ["O", "O", "O", "O", "O", "O", "O", "O", "O", "O", "O", "O", "Nb", "Nb", "Nb", "Nb", "Na", "Na", "Na", "Na"], "cell": [[5.555, 0.0, 0.0], [0.0, 5.555, 0.0], [0.0, 0.0, 7.745736]], "positions": [[1.237766, 1.537937, 7.463443], [4.015266, 1.239563, 0.282293], [1.539734, 4.315437, 7.463443], [4.317234, 4.017063, 0.282293], [0.396577, 0.061079, 1.936434], [2.380923, 2.838579, 1.936434], [1.237766, 1.537937, 4.155161], [4.015266, 1.239563, 3.590575], [1.539734, 4.315437, 4.155161], [4.317234, 4.017063, 3.590575], [5.158423, -0.061079, 5.809302], [3.174077, 2.716421, 5.809302], [0.0, 0.0, -0.0], [2.7775, 2.7775, -0.0], [0.0, 0.0, 3.872868], [2.7775, 2.7775, 3.872868], [2.80911, -0.111089, 1.936434], [-0.03161, 2.666411, 1.936434], [2.74589, 0.111089, 5.809302], [0.03161, 2.888589, 5.809302]]}}, {"material": "AgNbO₃", "is_an_ordered_model_of_an_alloy": false, "strains_along_the_cell_vectors_in_the_plane_percent": [0.0, 0.0], "principal_strains_in_the_plane_percent": [-0.0, -0.0], "strain_along_the_growth_percent": 0.13, "mean_bonds_A": {"Nb–O": 1.994}, "mean_B_O_B_angles_degrees": {"in the plane": 159.8, "across the plane": 162.0}, "electronic_permittivity_r2scan": 7.18, "share_of_exact_exchange": 0.139, "orbitals_of_the_edges_r2scan": {"valence": {"O 2p": 0.429, "Ag 4d": 0.57}, "conduction": {"Nb 4d": 0.999}}, "gap_eV": {"r²SCAN": 1.54, "HSE06": 2.551, "dielectric-dependent hybrid": 2.328, "that hybrid with spin–orbit coupling": 2.263}, "structure_before_relaxing_A": {"symbols": ["O", "O", "O", "O", "O", "O", "O", "O", "O", "O", "O", "O", "Nb", "Nb", "Nb", "Nb", "Ag", "Ag", "Ag", "Ag"], "cell": [[5.555, 0.0, 0.0], [0.0, 5.555, 0.0], [0.0, 0.0, 7.856]], "positions": [[1.249875, 1.527625, -0.196399], [4.027375, 1.249875, 0.196399], [1.527625, 4.305125, -0.196399], [4.305125, 4.027375, 0.196399], [0.277752, 0.0, 1.964], [2.499748, 2.7775, 1.964], [1.249875, 1.527625, 4.124399], [4.027375, 1.249875, 3.731601], [1.527625, 4.305125, 4.124399], [4.305125, 4.027375, 3.731601], [-0.277752, 0.0, 5.892], [3.055252, 2.7775, 5.892], [0.0, 0.0, 0.0], [2.7775, 2.7775, 0.0], [0.0, 0.0, 3.928], [2.7775, 2.7775, 3.928], [2.7775, 0.0, 1.964], [0.0, 2.7775, 1.964], [2.7775, 0.0, 5.892], [0.0, 2.7775, 5.892]]}, "structure_after_relaxing_A": {"symbols": ["O", "O", "O", "O", "O", "O", "O", "O", "O", "O", "O", "O", "Nb", "Nb", "Nb", "Nb", "Ag", "Ag", "Ag", "Ag"], "cell": [[5.555, 0.0, 0.0], [0.0, 5.555, 0.0], [0.0, 0.0, 7.865881]], "positions": [[1.192891, 1.581412, 7.648283], [3.970391, 1.196088, 0.217598], [1.584609, 4.358912, 7.648283], [4.362109, 3.973588, 0.217598], [0.306231, 0.05318, 1.96647], [2.471269, 2.83068, 1.96647], [1.192891, 1.581412, 4.150538], [3.970391, 1.196088, 3.715343], [1.584609, 4.358912, 4.150538], [4.362109, 3.973588, 3.715343], [5.248769, -0.05318, 5.899411], [3.083731, 2.72432, 5.899411], [0.0, -0.0, 0.0], [2.7775, 2.7775, 0.0], [0.0, -0.0, 3.932941], [2.7775, 2.7775, 3.932941], [2.779173, -0.045873, 1.96647], [-0.001673, 2.731627, 1.96647], [2.775827, 0.045873, 5.899411], [0.001673, 2.823373, 5.899411]]}}], "superlattice": {"thicknesses_A": {"AgNbO₃": 21.6, "NaNbO₃": 25.2}, "atoms_held": [1, 3, 6, 8, 11, 14, 17, 20, 23, 26, 29, 31, 34, 36, 39, 42, 45, 48, 51, 53, 56, 59, 63, 66, 70, 73, 76, 79, 82, 85, 89, 92, 95, 98, 102, 105, 108, 111, 115, 118], "structure_before_relaxing_A": {"symbols": ["O", "O", "O", "O", "O", "O", "O", "O", "O", "O", "O", "O", "O", "O", "O", "O", "O", "O", "O", "O", "O", "O", "O", "O", "O", "O", "O", "O", "O", "O", "O", "O", "O", "Nb", "Nb", "Nb", "Nb", "Nb", "Nb", "Nb", "Nb", "Nb", "Nb", "Nb", "Ag", "Ag", "Ag", "Ag", "Ag", "Ag", "Ag", "Ag", "Ag", "Ag", "Ag", "O", "O", "O", "O", "O", "O", "O", "O", "O", "O", "O", "O", "O", "O", "O", "O", "O", "O", "O", "O", "O", "O", "O", "O", "O", "O", "O", "O", "O", "O", "O", "O", "O", "O", "O", "O", "O", "O", "O", "Nb", "Nb", "Nb", "Nb", "Nb", "Nb", "Nb", "Nb", "Nb", "Nb", "Nb", "Nb", "Nb", "Na", "Na", "Na", "Na", "Na", "Na", "Na", "Na", "Na", "Na", "Na", "Na", "Na"], "cell": [[5.555, 0.0, 0.0], [0.0, 5.555, 0.0], [0.0, 0.0, 46.804815]], "positions": [[1.192891, 1.581412, 46.587217], [1.192891, 1.581412, 7.648283], [1.192891, 1.581412, 15.514164], [3.970391, 1.196088, 8.083479], [3.970391, 1.196088, 15.94936], [1.584609, 4.358912, 46.587217], [1.584609, 4.358912, 7.648283], [1.584609, 4.358912, 15.514164], [4.362109, 3.973588, 8.083479], [4.362109, 3.973588, 15.94936], [0.306231, 0.05318, 1.96647], [0.306231, 0.05318, 9.832351], [0.306231, 0.05318, 17.698232], [2.471269, 2.83068, 1.96647], [2.471269, 2.83068, 9.832351], [2.471269, 2.83068, 17.698232], [1.192891, 1.581412, 4.150538], [1.192891, 1.581412, 12.016419], [1.192891, 1.581412, 19.8823], [3.970391, 1.196088, 3.715343], [3.970391, 1.196088, 11.581224], [3.970391, 1.196088, 19.447105], [1.584609, 4.358912, 4.150538], [1.584609, 4.358912, 12.016419], [1.584609, 4.358912, 19.8823], [4.362109, 3.973588, 3.715343], [4.362109, 3.973588, 11.581224], [4.362109, 3.973588, 19.447105], [5.248769, 5.50182, 5.899411], [5.248769, 5.50182, 13.765292], [3.083731, 2.72432, 5.899411], [3.083731, 2.72432, 13.765292], [3.083731, 2.72432, 21.631173], [0.0, 0.0, -0.0], [0.0, 0.0, 7.865881], [0.0, 0.0, 15.731762], [2.7775, 2.7775, 7.865881], [2.7775, 2.7775, 15.731762], [0.0, 0.0, 3.932941], [0.0, 0.0, 11.798822], [0.0, 0.0, 19.664703], [2.7775, 2.7775, 3.932941], [2.7775, 2.7775, 11.798822], [2.7775, 2.7775, 19.664703], [2.779173, 5.509127, 1.96647], [2.779173, 5.509127, 9.832351], [2.779173, 5.509127, 17.698232], [5.553327, 2.731627, 1.96647], [5.553327, 2.731627, 9.832351], [5.553327, 2.731627, 17.698232], [2.775827, 0.045873, 5.899411], [2.775827, 0.045873, 13.765292], [0.001673, 2.823373, 5.899411], [0.001673, 2.823373, 13.765292], [0.001673, 2.823373, 21.631173], [1.237766, 1.537937, 23.285314], [1.237766, 1.537937, 31.03105], [1.237766, 1.537937, 38.776786], [4.015266, 1.239563, 23.8499], [4.015266, 1.239563, 31.595636], [4.015266, 1.239563, 39.341372], [4.015266, 1.239563, 0.282293], [1.539734, 4.315437, 23.285314], [1.539734, 4.315437, 31.03105], [1.539734, 4.315437, 38.776786], [4.317234, 4.017063, 23.8499], [4.317234, 4.017063, 31.595636], [4.317234, 4.017063, 39.341372], [4.317234, 4.017063, 0.282293], [0.396577, 0.061079, 25.504041], [0.396577, 0.061079, 33.249777], [0.396577, 0.061079, 40.995513], [2.380923, 2.838579, 25.504041], [2.380923, 2.838579, 33.249777], [2.380923, 2.838579, 40.995513], [1.237766, 1.537937, 27.722768], [1.237766, 1.537937, 35.468504], [1.237766, 1.537937, 43.21424], [4.015266, 1.239563, 27.158182], [4.015266, 1.239563, 34.903918], [4.015266, 1.239563, 42.649654], [1.539734, 4.315437, 27.722768], [1.539734, 4.315437, 35.468504], [1.539734, 4.315437, 43.21424], [4.317234, 4.017063, 27.158182], [4.317234, 4.017063, 34.903918], [4.317234, 4.017063, 42.649654], [5.158423, 5.493921, 21.631173], [5.158423, 5.493921, 29.376909], [5.158423, 5.493921, 37.122645], [5.158423, 5.493921, 44.868381], [3.174077, 2.716421, 29.376909], [3.174077, 2.716421, 37.122645], [3.174077, 2.716421, 44.868381], [0.0, -0.0, 23.567607], [0.0, -0.0, 31.313343], [0.0, -0.0, 39.059079], [2.7775, 2.7775, 23.567607], [2.7775, 2.7775, 31.313343], [2.7775, 2.7775, 39.059079], [2.7775, 2.7775, -0.0], [0.0, -0.0, 27.440475], [0.0, -0.0, 35.186211], [0.0, -0.0, 42.931947], [2.7775, 2.7775, 27.440475], [2.7775, 2.7775, 35.186211], [2.7775, 2.7775, 42.931947], [2.80911, 5.443911, 25.504041], [2.80911, 5.443911, 33.249777], [2.80911, 5.443911, 40.995513], [5.52339, 2.666411, 25.504041], [5.52339, 2.666411, 33.249777], [5.52339, 2.666411, 40.995513], [2.74589, 0.111089, 21.631173], [2.74589, 0.111089, 29.376909], [2.74589, 0.111089, 37.122645], [2.74589, 0.111089, 44.868381], [0.03161, 2.888589, 29.376909], [0.03161, 2.888589, 37.122645], [0.03161, 2.888589, 44.868381]]}, "structure_after_relaxing_A": {"symbols": ["O", "O", "O", "O", "O", "O", "O", "O", "O", "O", "O", "O", "O", "O", "O", "O", "O", "O", "O", "O", "O", "O", "O", "O", "O", "O", "O", "O", "O", "O", "O", "O", "O", "Nb", "Nb", "Nb", "Nb", "Nb", "Nb", "Nb", "Nb", "Nb", "Nb", "Nb", "Ag", "Ag", "Ag", "Ag", "Ag", "Ag", "Ag", "Ag", "Ag", "Ag", "Ag", "O", "O", "O", "O", "O", "O", "O", "O", "O", "O", "O", "O", "O", "O", "O", "O", "O", "O", "O", "O", "O", "O", "O", "O", "O", "O", "O", "O", "O", "O", "O", "O", "O", "O", "O", "O", "O", "O", "O", "Nb", "Nb", "Nb", "Nb", "Nb", "Nb", "Nb", "Nb", "Nb", "Nb", "Nb", "Nb", "Nb", "Na", "Na", "Na", "Na", "Na", "Na", "Na", "Na", "Na", "Na", "Na", "Na", "Na"], "cell": [[5.555, 0.0, 0.0], [0.0, 5.555, 0.0], [0.0, 0.0, 46.804815]], "positions": [[1.191993, 1.568969, 46.514379], [1.192891, 1.581412, 7.648283], [1.163895, 1.60877, 15.498548], [3.970391, 1.196088, 8.083479], [3.957502, 1.191645, 15.95385], [1.585504, 4.346416, 46.514971], [1.584609, 4.358912, 7.648283], [1.610964, 4.386933, 15.515929], [4.362109, 3.973588, 8.083479], [4.371056, 3.969679, 15.965451], [0.322066, 0.061275, 1.962518], [0.306231, 0.05318, 9.832351], [0.308509, 0.090652, 17.698661], [2.455278, 2.838822, 1.96265], [2.471269, 2.83068, 9.832351], [2.455792, 2.824108, 17.6984], [1.164272, 1.597916, 4.158261], [1.192891, 1.581412, 12.016419], [1.20537, 1.572713, 19.939852], [3.954006, 1.17631, 3.701179], [3.970391, 1.196088, 11.581224], [3.930642, 1.163889, 19.475981], [1.613955, 4.3756, 4.158742], [1.584609, 4.358912, 12.016419], [1.603727, 4.378867, 19.904434], [4.379008, 3.953963, 3.701928], [4.362109, 3.973588, 11.581224], [4.385761, 3.961215, 19.414057], [5.250119, 5.503569, 5.894346], [5.248769, 5.50182, 13.765292], [3.082532, 2.725676, 5.894494], [3.083731, 2.72432, 13.765292], [3.119892, 2.762576, 21.615745], [-0.020472, 0.156231, -0.004302], [0.0, 0.0, 7.865881], [0.024414, -0.150689, 15.737449], [2.7775, 2.7775, 7.865881], [2.747926, 2.624465, 15.731101], [0.032595, -0.170462, 3.928663], [0.0, 0.0, 11.798822], [-0.028881, 0.164442, 19.672129], [2.747664, 2.606685, 3.928259], [2.7775, 2.7775, 11.798822], [2.798567, 2.94875, 19.659564], [2.780514, 5.485296, 1.953651], [2.779173, 5.509127, 9.832351], [2.772468, 5.508566, 17.702604], [5.552008, 2.708071, 1.954133], [5.553327, 2.731627, 9.832351], [5.55827, 2.722834, 17.706553], [2.810788, -0.005771, 5.913146], [2.775827, 0.045873, 13.765292], [-0.032649, 2.771607, 5.91303], [0.001673, 2.823373, 13.765292], [0.000804, 2.860228, 21.627978], [1.187194, 1.620751, 23.307798], [1.237766, 1.537937, 31.03105], [1.186539, 1.616617, 38.77761], [3.953231, 1.207287, 23.812842], [4.015266, 1.239563, 31.595636], [3.946607, 1.206526, 39.345675], [3.932405, 1.148613, 0.204318], [1.642016, 4.436964, 23.345928], [1.539734, 4.315437, 31.03105], [1.591241, 4.394012, 38.777642], [4.383698, 3.992145, 23.884738], [4.317234, 4.017063, 31.595636], [4.386341, 3.98415, 39.345685], [4.399738, 3.926212, 0.204819], [0.35958, 0.118388, 25.504412], [0.396577, 0.061079, 33.249777], [0.385642, 0.130965, 40.990727], [2.389064, 2.870066, 25.499511], [2.380923, 2.838579, 33.249777], [2.392686, 2.908335, 40.990701], [1.163824, 1.604367, 27.719798], [1.237766, 1.537937, 35.468504], [1.168515, 1.638963, 43.19758], [3.932495, 1.174073, 27.16378], [4.015266, 1.239563, 34.903918], [3.939037, 1.207947, 42.649611], [1.575185, 4.374732, 27.711142], [1.539734, 4.315437, 35.468504], [1.610629, 4.416707, 43.196526], [4.358279, 3.959357, 27.154252], [4.317234, 4.017063, 34.903918], [4.394872, 3.985251, 42.649966], [5.210059, 5.472561, 21.615603], [5.157511, 5.481471, 29.374898], [5.158423, 5.493921, 37.122645], [5.190791, 5.495903, 44.862847], [3.157561, 2.720779, 29.372266], [3.174077, 2.716421, 37.122645], [3.142378, 2.719367, 44.862991], [0.044699, -0.152561, 23.568015], [0.0, 0.0, 31.313343], [0.025593, -0.143719, 39.061872], [2.768531, 2.643158, 23.574441], [2.7775, 2.7775, 31.313343], [2.752335, 2.633764, 39.061979], [2.796805, 2.933839, -0.004289], [0.152052, 0.024096, 27.469013], [0.0, 0.0, 35.186211], [0.03393, -0.137139, 42.922264], [2.930162, 2.746857, 27.408137], [2.7775, 2.7775, 35.186211], [2.745124, 2.640391, 42.922477], [2.868882, 5.338487, 25.485198], [2.80911, 5.443911, 33.249777], [2.82784, 5.307258, 40.998734], [5.586549, 2.589533, 25.501017], [5.52339, 2.666411, 33.249777], [5.506014, 2.529621, 40.998298], [2.779529, 0.139015, 21.590713], [2.803149, 0.097967, 29.39194], [2.74589, 0.111089, 37.122645], [2.781589, 0.143018, 44.888441], [0.07388, 2.928002, 29.394755], [0.03161, 2.888589, 37.122645], [-0.003481, 2.920758, 44.888469]]}}, "run_times": ["r²SCAN relaxation of a strained layer in the DFT code, 4 runs (20 atoms): 25 to 59 s each on 16 vCPUs (AMD EPYC).", "r²SCAN bands and permittivity of a strained layer in the DFT code, 2 runs (20 atoms): 52 to 60 s each on 16 vCPUs (AMD EPYC).", "r²SCAN, HSE06, dielectric-dependent hybrid and spin–orbit levels of a strained layer in the DFT code, 2 runs (20 atoms): 101 to 115 s each on 16 vCPUs (AMD EPYC).", "r²SCAN relaxation of the superlattice (120 atoms): 381 s on 16 vCPUs (AMD EPYC)."]}